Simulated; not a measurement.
{"formula": "BiTeO4", "space_group": "Cc", "property": "Seebeck coefficient against doping and temperature", "of": {"carriers": "electrons"}, "method": {"name": "Boltzmann equation at a constant relaxation time, on HSE06's bands with spin–orbit coupling, as our own script fitted them to its levels and r²SCAN's", "program": "The DFT code and BoltzTraP2 26.3.1", "known_error": "In our only tests with gaps over 1 eV in r²SCAN, on three oxides and TiCoSb, whose gaps reach 2.2 eV, it fell short of all 14 measured coefficients, typically by a third. Our checks add no k-points between the lines that a note describes, so a value can occasionally be off by several times what they show, above all where many bands cross near an edge, as in a supercell."}, "notes": ["Each mass is that of one parabolic band with as many electrons and the same conductivity or Seebeck coefficient.", "The values without an axis are for grains of all orientations side by side. In so low a symmetry the axes are the conductivity's principal ones, which are found anew at each doping and temperature.", "While one sign of carrier conducts, the coefficient depends on how the relaxation time changes with energy, and not on its length. The second set of values has scattering in proportion to the density of states, which in doped crystals missed measurements by more, nearly always falling short, and sometimes had the wrong sign.", "Doping only moves the Fermi level in the static crystal's bands, which is crude at 10²¹ per cm³. Phonon drag and polarons are left out, and whether the crystal can be so doped or so heated isn't calculated.", "The remaining notes are on the crystal's structure and ground state.", "With spin–orbit coupling a gap in r²SCAN is usually too narrow, so it needn't be nearer the real one than the gap without."], "values": {"net_doping_per_cm3": [1e+18, 1e+19, 1e+20, 1e+21], "seebeck_coefficient_microvolt_per_K": {"300 K": [-518, -324, -164, -75], "600 K": [-661, -463, -276, -115], "900 K": [-719, -521, -326, -141]}, "seebeck_coefficient_with_scattering_by_density_of_states_microvolt_per_K": {"300 K": [-441, -246, -72, -40], "600 K": [-552, -355, -169, -61], "900 K": [-628, -430, -238, -91]}, "seebeck_coefficient_by_axis_microvolt_per_K": {"best conducting": {"300 K": [-511, -317, -159, -84], "600 K": [-668, -472, -287, -125], "900 K": [-731, -533, -338, -148]}, "second": {"300 K": [-550, -356, -192, -55], "600 K": [-659, -460, -265, -93], "900 K": [-699, -500, -304, -121]}, "third": {"300 K": [-501, -307, -142, -66], "600 K": [-635, -438, -251, -105], "900 K": [-702, -504, -310, -136]}}, "conductivity_over_relaxation_time_1e18_per_ohm_m_s": {"300 K": [0.028, 0.27, 2.5, 18], "600 K": [0.021, 0.21, 2.0, 16], "900 K": [0.017, 0.17, 1.7, 14]}, "conductivity_over_relaxation_time_by_axis_1e18_per_ohm_m_s": {"best conducting": {"300 K": [0.05, 0.49, 4.3, 35], "600 K": [0.037, 0.37, 3.6, 32], "900 K": [0.032, 0.32, 3.1, 28]}, "second": {"300 K": [0.018, 0.18, 1.8, 13], "600 K": [0.017, 0.17, 1.6, 11], "900 K": [0.013, 0.13, 1.2, 9.2]}, "third": {"300 K": [0.015, 0.15, 1.3, 6.8], "600 K": [0.0098, 0.097, 0.89, 6.1], "900 K": [0.0072, 0.071, 0.69, 5.4]}}, "fermi_level_above_the_conduction_band_bottom_eV": {"300 K": [-0.09, -0.03, 0.05, 0.18], "600 K": [-0.25, -0.13, -0.01, 0.16], "900 K": [-0.45, -0.27, -0.09, 0.13]}, "conductivity_mass_in_electron_masses": {"300 K": [1.0, 1.0, 1.1, 1.5], "600 K": [1.3, 1.3, 1.4, 1.7], "900 K": [1.6, 1.6, 1.7, 2.0]}, "seebeck_mass_in_electron_masses": {"300 K": [1.2, 1.2, 1.5, 2.6], "600 K": [1.8, 1.8, 1.9, 2.1], "900 K": [1.9, 1.9, 1.9, 1.9]}, "highest_power_factor_over_relaxation_time_1e10_W_per_m_K2_s": {"300 K": 12, "600 K": 24, "900 K": 30}, "doping_at_that_power_factor_per_cm3": {"300 K": 6e+20, "600 K": 6e+20, "900 K": 6e+20}, "seebeck_coefficient_at_that_power_factor_microvolt_per_K": {"300 K": -99, "600 K": -155, "900 K": -177}, "with_a_coefficient_of_at_least_100_microvolt_per_K": {"highest_power_factor_over_relaxation_time_1e10_W_per_m_K2_s": {"300 K": 12}, "doping_at_that_power_factor_per_cm3": {"300 K": 6e+20}, "seebeck_coefficient_at_that_power_factor_microvolt_per_K": {"300 K": -101}}, "gap_of_these_bands_eV": 3.62}, "structure": {"cell": {"a": 12.84, "b": 5.606, "c": 10.297, "beta": 114.69}, "sites": [["Bi", "4a", 0, 0.0352, 0], ["Bi", "4a", 0.2248, 0.4554, 0.5849], ["Te", "4a", 0.0027, 0.4919, 0.239], ["Te", "4a", 0.2727, 0.0803, 0.8569], ["O", "4a", 0.0747, 0.2796, 0.4003], ["O", "4a", 0.1034, 0.2648, 0.8593], ["O", "4a", 0.1056, 0.3786, 0.16], ["O", "4a", 0.1845, 0.101, 0.6517], ["O", "4a", 0.3165, 0.3961, 0.8394], ["O", "4a", 0.3933, 0.0912, 0.3226], ["O", "4a", 0.4032, 0.2546, 0.626], ["O", "4a", 0.4291, 0.2161, 0.0873]], "relaxed_in": "r²SCAN", "starting_structure": "a calculated one from the Materials Project"}, "ground_state": {"method": "r²SCAN", "program": "dft", "energy_above_hull_meV_per_atom": 0, "magnetic_order": "none"}, "notes_on_the_results": {"notes": ["The bands are r²SCAN's, corrected by a fit to HSE06's own levels at 36 k-points. Near the edges the fit misses a point that is left out of it by about 5 meV, on average.", "The bands have a gap of 3.62 eV, against a gap of 2.90 eV in r²SCAN with spin–orbit coupling.", "Within 0.3 eV of their bottom, the conduction bands have minima at the zone-boundary point k = (1, 0, 0) (one valley), at the zone-boundary point k = (1, 0, −0.5) (one valley, in one spin–orbit branch, 0.27 eV higher) and at a point near k = (1, 0.12, 0) (one valley, in one spin–orbit branch, 0.30 eV higher). Here k is in the reciprocal axes of the conventional cell. Valleys with a barrier of under 15 meV between them count as one. Where the coupling parts the spins, a valley that is named for a point may lie beside it. Where two bands cross, the interpolation can make the crossing look like a valley.", "The sums count the calculated bands' states within 1.2 eV of the band edges, with BoltzTraP2's limit on the Fermi function's argument (fd._FD_XMAX) set to 60. For the second set, our script finds the mean squared velocity at each energy in bins of 0.005 meV, on up to eight randomly shifted k-meshes.", "BoltzTraP2 interpolated the bands from 1,060 k-points that symmetry leaves distinct, and misses further points near the edges by about 1 meV. The crystal's lattice planes lie up to 9.4 Å apart, so each k-point near a band edge was put on a line of 12 across the zone, at right angles to those planes. As a check, the sums were repeated with lines of half as many, and with a Fourier series that is smoother from one line to the next, each time with other random shifts. That changes the given tables of Seebeck coefficients and conductivities by 1% or less, with a coefficient's size taken as at least 86 μV/K and at most 500.", "The highest power factor is sought among the dopings of 10¹⁷ to 10²¹ per cm³ that give the coefficient the carriers' own sign, and leave the Fermi level within 0.5 eV of the gap. At 300 K its coefficient is under 100 μV/K in size, so the carriers' own conduction of heat would leave a poor thermoelectric.", "The remaining notes are on the crystal's structure and ground state.", "Without spin–orbit coupling, a wide gap in r²SCAN of an oxide of Bi is typically within about 10% of the measured edge of absorption."]}, "run_times": {"this_property": ["r²SCAN+SOC single point with band energies, 10 runs (24 atoms, 30 k-points): from 20 s (bands at 6 k-points) to 1.7 min (bands at 71 k-points) on 16 vCPUs (AMD EPYC), summing to 11 min.", "Gaussian-process model of a hybrid's correction to the bands, 3 runs: 3 to 4 s each on 4 vCPUs (Intel Xeon), summing to 10 s.", "HSE06+SOC single point with band energies, 4 runs (24 atoms, 12 k-points, light settings): from 1.7 min (bands at 6 k-points) to 2.6 min (bands at 9 k-points) on 32 vCPUs (AMD EPYC), summing to 8.6 min.", "r²SCAN+SOC single point with band energies, 10 runs (24 atoms, 30 k-points): from 76 s (bands at 66 k-points) to 5.2 min (bands at 65 k-points) on 16 vCPUs (Intel Xeon), summing to 30 min.", "BoltzTraP2, band interpolation and Boltzmann transport, 3 runs (24 atoms, 32 bands): from 21 s (1,060 irreducible k-points) to 40 s (817 irreducible k-points) on 4 vCPUs (AMD EPYC), summing to 96 s.", "BoltzTraP2, band interpolation and search for valleys (24 atoms, 32 bands, 410 irreducible k-points): 4 s on 4 vCPUs (AMD EPYC).", "Together these used 16 vCPU-hours."]}}